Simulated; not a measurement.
{"formula": "Ba3MgTa2O9", "space_group": "P-3m1", "property": "relaxed structure and ground state", "method": {"name": "revPBE", "program": "dft", "in_general": "The crystal is relaxed with density functional theory in a plane-wave PAW code, using revPBE, a GGA functional, with spin. DFT starts from a learned potential's guess (PET-MAD or PET-OMat) where that lies near the starting structure, and from the starting structure too where the guess goes far. A few collinear magnetic orders are tried wherever a moment survives, and the relaxation keeps the starting symmetry unless such an order lowers it. All this is at 0 K, for perfectly ordered crystals, without zero-point energy, spin–orbit coupling, a Hubbard U or long-range dispersion forces."}, "values": {"volume_Å3_per_atom": 14.31, "density_g_per_cm3": 7.29, "formation_energy_eV_per_atom": -2.846, "band_gap_eV": 3.4, "least_direct_gap_eV": 3.58, "magnetic_order": "none"}, "structure": {"cell": {"a": 5.866, "c": 7.205}, "sites": [["Ba", "1a", 0, 0, 0], ["Ba", "2d", "1/3", "2/3", 0.3346], ["Mg", "1b", 0, 0, 0.5], ["Ta", "2d", "1/3", "2/3", 0.8229], ["O", "3e", 0.5, 0, 0], ["O", "6i", 0.1726, 0.8274, 0.6761]], "relaxed_in": "revPBE", "starting_structure": "a measured one from the Crystallography Open Database", "before_relaxation": {"space_group": "P-3m1", "cell": {"a": 5.774, "c": 7.094}, "sites": [["Ba", "1a", 0, 0, 0], ["Ba", "2d", "1/3", "2/3", 0.335], ["Mg", "1b", 0, 0, 0.5], ["Ta", "2d", "1/3", "2/3", 0.8224], ["O", "3e", 0.5, 0, 0], ["O", "6i", 0.1708, 0.8292, 0.6748]]}}, "measured": ["Measured at an unlisted temperature: a = 5.774 Å and c = 7.094 Å (Lufaso, Chemistry of Materials, 2004; COD 4000400). The relaxed volume is 4.8% larger. In the measured cell, the relaxed fractional coordinates put every atom within 0.02 Å of its measured place."], "notes_on_the_results": {"notes": ["Relaxed Ba₃MgTa₂O₉: space group P-3m1, 15 atoms in the primitive cell, 14.31 Å³ per atom, 7.29 g/cm³", "Neighbours: Ba1 has 12 O (6 at 2.92 and 6 at 2.93 Å) [BaO₁₂ cuboctahedron]. Ba2 has 12 O (6 at 2.93 and 6 at 2.95 Å) [BaO₁₂ cuboctahedron]. Mg has 6 O at 2.16 Å [MgO₆ octahedron]. Ta has 6 O (3 at 1.95 and 3 at 2.12 Å) [TaO₆ octahedron]. O1 has 2 Ta at 2.12 Å (180° apart) and 4 Ba (2 at 2.93 and 2 at 2.95 Å). O2 has 1 Ta at 1.95 Å, 1 Mg at 2.16 Å and 4 Ba (1 at 2.92, 2 at 2.93 and 1 at 2.95 Å). The shortest Ba–Ta distance is 3.52 Å and Ba–Mg 3.59 Å.", "Formation energy: −2.846 eV per atom, from bcc Ba (space group Im-3m), hcp Mg (space group P6_3/mmc), bcc Ta (space group Im-3m) and O₂ molecules.", "Magnetism: no moments survive from a start with parallel spins.", "Band gap (revPBE): 3.40 eV, indirect, from A to Γ. The least direct gap is 3.58 eV, at a point near k = (0, 0, 0.1). Here k is in the reciprocal axes of the conventional cell."]}, "run_times": {"this_calculation": ["revPBE single point, 2 runs (15 atoms): 4 s (240 k-points) and 7 s (4×4×4 k-mesh, spin-polarised) on 4 vCPUs (AMD EPYC).", "revPBE relaxation (15 atoms, 4×4×4 k-mesh, 7 steps): 16 s on 4 vCPUs (AMD EPYC).", "revPBE single point with band energies, 3 runs (15 atoms, 4×4×4 k-mesh): from 3 s (bands at 7 k-points) to 6 s (bands at 39 k-points) on 4 vCPUs (AMD EPYC), summing to 12 s.", "Together these used 2.6 vCPU-minutes."]}}